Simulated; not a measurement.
{"formula": "Sr6In2N", "space_group": "Fm-3m", "property": "relaxed structure and formation energy", "method": {"name": "r²SCAN", "program": "dft", "known_error": "On alloys and other crystals with few anions or none in our tests, it missed measured formation enthalpies by 0.05 eV per atom and volumes by 1.5% on average. Its competing phases and elements may have used any of our builds. Put on one zero, their energies agreed within 0.13 meV per atom in nine of ten, but about one magnetic run in fifty ended in another state."}, "notes": ["A learned potential took the relaxation's first steps, and DFT finished it. No distortion of lower symmetry was looked for, except any that an order of spins or orbitals brings, so the crystal may be unstable against one.", "The hull is built from a list of measured and predicted phases of these elements, in the same method. Most of those were relaxed by a learned potential and then loosely by DFT, which in a few left the potential's cell as it was.", "The states at the Fermi level are averaged over about 0.1 eV.", "The formation energy is relative to fcc Sr (ferromagnetic in r²SCAN, unlike the real metal; the moments lower that metal by about 8 meV per Sr atom), tetragonal In and N₂ molecules.", "Our list of phases has no other structure of this formula, so none was compared.", "r²SCAN can give a metal moments that are too large, or that the real one lacks, and can choose the wrong order."], "structure": {"cell": {"a": 10.749}, "sites": [["Sr", "24e", 0.2374, 0, 0], ["In", "8c", 0.25, 0.25, 0.25], ["N", "4a", 0, 0, 0]], "relaxed_in": "r²SCAN", "before_relaxation": {"source": "a calculated one from the Alexandria database", "space_group": "Fm-3m", "cell": {"a": 10.81}, "sites": [["Sr", "24e", 0.2378, 0, 0], ["In", "8c", 0.25, 0.25, 0.25], ["N", "4a", 0, 0, 0]]}}, "values": {"formation_energy_eV_per_atom": -0.533, "energy_above_hull_meV_per_atom": 0, "cohesive_energy_eV_per_atom": 2.79, "band_gap_eV": 0.0, "states_at_fermi_level_per_eV_per_atom": 0.56, "unenhanced_sommerfeld_coefficient_mJ_per_K2_per_mol_of_atoms": 1.31, "density_g_per_cm3": 4.12, "volume_Å3_per_atom": 34.49, "magnetic_order": "ferromagnetic", "kind_of_order_is_decided_in_this_method": true, "net_moment_μB_per_formula_unit": 2.45, "dimensions_of_bonding": 3, "is_polar": false, "nearest_neighbours_Å": {"Sr–N": 2.55, "Sr–In": 3.8}, "neighbours": {"Sr": "1 N at 2.55 Å, 4 Sr at 3.61 Å and 4 In at 3.80 Å", "In": "12 Sr at 3.80 Å [cuboctahedron]", "N": "6 Sr at 2.55 Å [NSr₆ octahedron]"}, "lowest_mixture_of_other_formulas": [{"formula": "Sr9In3N2", "space_group": "P-3m1", "share_of_atoms": 0.644, "formation_energy_eV_per_atom": -0.578, "structure_is_by_analogy": true}, {"formula": "Sr28In11", "space_group": "Imm2", "share_of_atoms": 0.299, "formation_energy_eV_per_atom": -0.388, "structure_is_from": "the Materials Project"}, {"formula": "Sr2N", "space_group": "R-3m", "share_of_atoms": 0.058, "formation_energy_eV_per_atom": -0.683, "structure_is_from": "the Materials Project"}], "energy_above_that_mixture_meV_per_atom": -6}, "notes_on_the_results": {"notes": ["The relaxed crystal is itself among the listed phases, one from Alexandria."]}, "run_times": {"relaxation_and_ground_state": ["The learned potential PET-MAD, first guess at the structure, which DFT may not use (9 atoms): 12 s on 4 vCPUs (Intel Xeon).", "r²SCAN single point, 8 runs (9 atoms): from 6 s (5×5×5 k-mesh, light settings) to 30 s (8×8×8 k-mesh, spin-polarised) on 4 vCPUs (AMD EPYC), summing to 2.3 min.", "r²SCAN single point, 6 runs (spin-polarised): from 10 s (18 atoms, 64 k-points, light settings) to 26 s (18 atoms, 256 k-points) on 16 vCPUs (AMD EPYC), summing to 97 s.", "r²SCAN relaxation, 2 runs (spin-polarised): 10 s (9 atoms, 5×5×5 k-mesh, 5 steps) and 28 s (18 atoms, 64 k-points, 6 steps) on 16 vCPUs (AMD EPYC).", "r²SCAN single point with band energies (9 atoms, 8×8×8 k-mesh, bands at 47 k-points, spin-polarised): 15 s on 16 vCPUs (AMD EPYC).", "Together these used 50 vCPU-minutes."]}}